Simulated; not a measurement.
{"reaction": "[Ru(C₂H₃O₂)₂(H₂O)₄]⁺ ⇌ [Ru(C₂H₃O₂)₂(OH)(H₂O)₃] + H⁺", "what": "Loss of a proton from Ru(III) with 2 × acetate, at a net charge of +1", "ligand": {"name": "acetate", "as_a_neutral_molecule": "C₂H₄O₂", "SMILES_without_its_movable_protons,_and_with_its_donors_numbered": "[O-:1]C(C)=[O:2]"}, "about": "An equilibrium in water at 25 °C and infinite dilution, of the sort that decides what wet etches, cleans and polishes dissolve and keep in solution. A complex here has one central atom, and is given in its lowest form found, with whatever number of bound waters that has. Ions and ligands are crossed to fill series, so many of these species would really precipitate, polymerise or react further, or form too slowly to be seen, and none of that is considered.", "series": ["Loss of a proton from M(III) with 2 × acetate, at a net charge of +1", "Loss of a proton from Ru(III) with 2 × L, at a net charge of +1", "Loss of a proton from Ru(III) with n × acetate, at a net charge of +3 − n", "Loss of a proton from Ru(III) with 2 × acetate, at a net charge of q"], "method": {"solvent": "There are two models of the water, both inside a continuum. The fuller one gives each solute 12 explicit outer waters, beyond any that are bound to its centre. The other has no outer waters. The continuum has no hydrogen bonds, and hydrates small or highly charged ions too weakly, so without outer waters a reaction that neutralises charge is often too favourable by many powers of ten.", "structures": "The learned potential OrbMol-v2, with a cheap continuum and corrections from DFT, searched the number of bound waters, the donors, the protons' places, the shape and the conformation. The lowest forms were then relaxed in B3LYP-D4 by PySCF, in C-PCM water with SMD's radii, with def2-SVP on H to F, def2-TZVP on heavier atoms (less the main groups' f functions), and diffuse functions on N, chalcogens and halogens. They were ranked by their free energy in ωB97M-V, the main method, less 8 kJ/mol for each bound water, which is our estimate of its gain from outer waters. The lowest was given outer waters, as were any close second and any likely form with one or two more bound waters, which may last only among outer ones. The lowest of those was then taken, by that method and the potential's vibrations, or by DFT's own where those were in doubt. It's used in every method. The model with no outer waters uses the form from which that cluster was begun, which needn't be its own lowest. Except under its clusters, a species is described below as it is with no outer waters.", "outer_waters": "The learned potential searched about 250 arrangements of the outer waters on that form, and B3LYP-D4 relaxed the whole of the likeliest cluster in which the solute keeps its protons and ligands. Its vibrations are from one-sided differences of DFT's forces, less the potential's estimate of their anharmonic error. A solute X has the chemical potential of X(H₂O)₁₂, less that of (H₂O)₁₂ at a twelfth of the liquid's concentration. One minimum so stands for the liquid's many arrangements. Bound waters may come off as it relaxes, which leaves more than 12 outer ones, and those further ones are subtracted at water's own chemical potential. The solute's conformation isn't searched again among the waters, so it may keep an inner hydrogen bond that they would really open. A free ligand, or an ion with only water's ligands, usually has the mean of two or three independent searches. Any CCSD(T) value with outer waters is ωB97M-V's, plus what CCSD(T) changes in the reaction without them, in which each proton is for this counted as H₃O⁺ less H₂O. There is none if a species has another form among the waters.", "free_energies": "All methods share the terms for nuclear motion: a rigid rotor with B3LYP-D4's unscaled harmonic vibrations, from differences of its forces, with Grimme's free-rotor entropy for modes under about 100 cm⁻¹. Small imaginary wavenumbers, which waters' nearly free turns often give, count as real. The terms include the spin's multiplicity and the symmetry number, which for a complex and its clusters is that of its donors on the nearest ideal polyhedron, halved if it's chiral and its ligand isn't. A linear complex has the whole molecule's, if that is larger. Other forms, conformers and orbital degeneracy aren't counted. Solutes are at 1 mol/L, and water is the pure liquid.", "energies": "Final energies are single points by PySCF, in the def2-TZVPD basis with density fitting, in SMD's continuum of water at 25 °C, with SMD18's radii for Br and I and at least 2 Å for each metal. Elements past Kr have def2's scalar-relativistic core potentials, and there is no other relativity, no spin–orbit coupling and no counterpoise correction. The second continuum is C-PCM, with 1.2 times the van der Waals radii (1.32 Å for H, and at least 2.4 Å for metals) and no surface tensions. The values in a vacuum are on the same structures. There most ions with two or more negative charges don't bind their last electrons, which only the basis holds in. Open shells are unrestricted. Several fillings of the centre's open shell were tried where its levels lie close.", "water": "With outer waters, a water molecule's chemical potential is the step from (H₂O)₁₂ to (H₂O)₁₃, by the means of about 16 searches of each. Without them, it's that of one molecule in the continuum, at 55.34 mol/L.", "protons": "With outer waters, the proton's chemical potential is calculated, as the step from (H₂O)₁₂ to H⁺(H₂O)₁₂. Without them it isn't calculated: its hydration free energy is −1112.5 kJ/mol, which Tissandier and colleagues derived from measurements (as given by Kelly, Cramer and Truhlar, J. Phys. Chem. B 111, 408).", "properties": "Charges, spins and Wiberg's bond orders are of ωB97M-V's orbitals in SMD, in intrinsic atomic orbitals that are built on the free atoms' Hartree–Fock orbitals. The frontier levels are that calculation's too, where the lowest empty one is often a diffuse state, and the dipole is about the centre of mass.", "tests": "Of 464 species that were searched again with twice the starts, 13 came out over 14 kJ/mol lower with outer waters, which is 2.5 powers of ten in a constant, and 13 as much higher. The largest fall was 25 kJ/mol. Of 925 searches of outer waters on ions that had several, 1 ended over 25 kJ/mol above their middle one, or the lower of two. Such a stray is left out, but wouldn't be noticed in a complex with a ligand, which nearly always has only one. In 189 reactions with no outer waters, ωB97M-V/def2-QZVPPD was 2.9 kJ/mol from the main method on average (4.2% of their free energies' mean size). In 189 reactions with no outer waters, ωB97M-V by Psi4 was 0.9 kJ/mol from the main method on average (1.3% of their free energies' mean size).", "runs": "The runs below include those on rival forms, whose warnings needn't apply to the forms that are used."}, "results": [{"model": "with 12 outer waters", "equation": "[Ru(C₂H₃O₂)₂(H₂O)₄]⁺ ⇌ [Ru(C₂H₃O₂)₂(OH)(H₂O)₃] + H⁺", "known_error": "Against 183 pKa values of complexes and oxoacids that were measured, or follow from measured constants, ωB97M-V's values with 12 outer waters were 1.6 powers of ten off on average (26% of their mean size), with a mean error of −0.3. The other methods' average misses were: PBE0-D3(BJ) 2.2, r²SCAN-D4 2.6, CCSD(T) 2.1 (on 81). Between like-charged cases that differ only in the ion or the ligand, the 1548 changes were off by 55% of their measured mean size, and 90% of the 1221 of a power of ten or more had the right sign. Within one oxidation state, the 563 changes were off by 80% of their measured mean size, and 85% of the 362 of a power of ten or more had the right sign. The check of ωB97M-V, whose marks were 2 powers of ten, 50% and 85%, was missed. For the 50 with this case's charges, the mean error was −0.1, with a standard deviation of 2.5. For the 3 with this ion, the mean error was −2.0. Too few have this ligand to give an error for those.", "scatter": "Independent searches of one solute's outer waters scatter by about 6 kJ/mol, which here is a standard deviation of about 1.4 in the value.", "pKa": {"ωB97M-V": 3.4, "PBE0-D3(BJ)": 2.6, "r²SCAN-D4": 1.4}, "agreement": "The 3 methods agree in sign, and span 2.0, or 59% of ωB97M-V's value. They share the structures and the model of the water, whose errors aren't in that spread."}, {"model": "with no outer waters", "equation": "[Ru(C₂H₃O₂)₂(H₂O)₄]⁺ ⇌ [Ru(C₂H₃O₂)₂(OH)(H₂O)₃] + H⁺", "known_error": "Against 184 pKa values of complexes and oxoacids that were measured, or follow from measured constants, ωB97M-V's values with no outer waters were 3.7 powers of ten off on average (61% of their mean size), with a mean error of −1.6. The other methods' average misses were: PBE0-D3(BJ) 3.7, r²SCAN-D4 3.6, LC-ωPBE-D3(BJ) 3.8, CCSD(T) 4.3 (on 98). Between like-charged cases that differ only in the ion or the ligand, the 1583 changes were off by 91% of their measured mean size, and 87% of the 1256 of a power of ten or more had the right sign. Within one oxidation state, the 564 changes were off by 118% of their measured mean size, and 85% of the 363 of a power of ten or more had the right sign. The check of ωB97M-V, whose marks were 2 powers of ten, 50% and 85%, was missed. For the 50 with this case's charges, the mean error was −2.6, with a standard deviation of 3.1. For the 3 with this ion, the mean error was −3.6. Too few have this ligand to give an error for those.", "pKa": {"ωB97M-V": -0.4, "PBE0-D3(BJ)": 1.6, "r²SCAN-D4": -0.2, "LC-ωPBE-D3(BJ)": 2.3}, "agreement": "The 4 methods differ in sign, and span 2.7. They share the structures and the model of the water, whose errors aren't in that spread.", "in_another_continuum": {"ωB97M-V in C-PCM": -2.6}}], "free_energy's_parts_kJ_per_mol": {"ωB97M-V energy in a vacuum": 947.3, "ωB97M-V SMD solvation": 217.7, "the protons' cited hydration": -1112.5, "B3LYP-D4 nuclear motion, with spin and symmetry": -54.8, "total with no outer waters": -2.4, "ωB97M-V change to the model with outer waters": 21.9, "total with 12 outer waters": 19.5}, "species": [{"species": "[Ru(C₂H₃O₂)₂(H₂O)₄]⁺", "spin": "doublet", "spins_tried": ["doublet"], "ωB97M-V_⟨S²⟩": 0.753, "coordination_number": 6, "shape": "octahedral", "opposite_each_other": ["H₂O and H₂O", "H₂O and carboxyl O of C₂H₃O₂", "H₂O and carboxyl O of C₂H₃O₂"], "bonds_to_the_centre": [{"donor": "carboxyl O of C₂H₃O₂", "B3LYP-D4_lengths_Å": [1.991, 1.992], "ωB97M-V_bond_orders": [0.51, 0.51]}, {"donor": "H₂O", "B3LYP-D4_lengths_Å": [2.079, 2.079, 2.083, 2.121], "ωB97M-V_bond_orders": [0.33, 0.33, 0.38, 0.3]}], "ωB97M-V_charges_e": {"Ru": 1.37, "C₂H₃O₂, on average": -0.53, "H₂O, on average": 0.17}, "ωB97M-V_spin_on_the_centre": 0.91, "most_positive_proton": {"on": "O", "ωB97M-V_charge_e": 0.45, "B3LYP-D4_bond_length_Å": 0.973}, "ωB97M-V_levels_eV": {"highest filled": -9.615, "lowest empty": -1.156}, "ωB97M-V_dipole_D": 14.59, "ωB97M-V_SMD_solvation_energy_kJ_per_mol": -343.4, "B3LYP-D4_zero_point_energy_kJ_per_mol": 537.8, "symmetry_number": 2, "searched": {"relaxations by the learned potential": 880, "constitutions ranked by DFT": 49, "forms that DFT began to relax": 19}, "other_forms": [{"form": "[Ru(C₂H₃O₂)(C₂H₄O₂)(OH)(H₂O)₃]⁺", "spin": "doublet", "shape": "octahedral", "donors": {"carboxyl O of C₂H₄O₂": 1, "carboxyl O of C₂H₃O₂": 1, "H₂O": 3, "OH": 1}, "the_ligands'_movable_protons_are_on": {"carboxyl O": 1}, "free_energy_above_it_with_no_outer_waters_kJ_per_mol": {"ωB97M-V": 4.6, "PBE0-D3(BJ)": 0.9, "r²SCAN-D4": -2.0, "LC-ωPBE-D3(BJ)": 3.6}}, {"form": "[Ru(C₂H₃O₂)₂(H₂O)₃]⁺", "spin": "doublet", "shape": "octahedral", "donors": {"carboxyl O of C₂H₃O₂": 3, "H₂O": 3}, "free_energy_above_it_with_no_outer_waters_kJ_per_mol": {"ωB97M-V": 10.4, "PBE0-D3(BJ)": 11.7, "r²SCAN-D4": 11.2, "LC-ωPBE-D3(BJ)": 10.3}}], "B3LYP-D4_harmonic_wavenumbers_cm⁻¹": "40 42 59 62 68 82 91 135 139 152 155 168 180 183 199 216 225 243 268 280 308 312 386 402 406 464 471 498 557 569 612 616 618 692 700 703 748 755 766 942 944 1018 1022 1042 1046 1046 1070 1311 1327 1378 1389 1408 1408 1421 1421 1589 1594 1603 1606 1611 1633 3048 3048 3130 3130 3151 3171 3171 3171 3706 3712 3715 3777 3792 3793", "B3LYP-D4_atoms_Å": "Ru 0.000 0.000 0.000; O -0.887 -0.070 -1.782; C -1.100 -1.130 -2.511; C -1.762 -0.843 -3.833; O -0.787 -2.283 -2.171; H -2.701 -0.294 -3.662; H -1.962 -1.772 -4.380; H -1.105 -0.192 -4.430; O -1.757 0.262 0.902; C -2.427 -0.624 1.586; C -3.718 -0.107 2.164; O -2.051 -1.794 1.764; H -3.503 0.739 2.835; H -4.354 0.274 1.350; H -4.243 -0.897 2.714; O 0.945 0.202 1.841; O 0.073 -2.062 0.283; O 1.847 -0.156 -0.942; O 0.032 2.105 -0.257; H -0.704 -2.205 0.897; H -0.644 2.554 0.283; H 1.442 1.023 2.001; H 2.413 -0.900 -0.670; H -0.219 -2.397 -0.613; H 1.507 -0.538 2.131; H -0.162 2.367 -1.175; H 2.406 0.639 -0.963", "its_clusters_with_outer_waters": [{"hydrogen_bonds_given_to_the_outer_waters": 6, "hydrogen_bonds_taken_from_them": 3, "ωB97M-V_charge_on_them_e": 0.37, "B3LYP-D4_bonds_to_the_centre_Å": {"carboxyl O of C₂H₃O₂": [2.029, 2.042], "H₂O": [2.036, 2.041, 2.083, 2.102]}, "ωB97M-V_chemical_potential_less_that_with_no_outer_waters_kJ_per_mol": -41.7}], "the_first_cluster's_B3LYP-D4_atoms_Å": "Ru 0.000 0.000 0.000; O -0.861 -0.012 -1.852; C -1.108 -1.042 -2.597; C -1.609 -0.727 -3.980; O -0.934 -2.220 -2.222; H -2.442 -0.011 -3.923; H -1.923 -1.638 -4.502; H -0.798 -0.239 -4.545; O -1.805 0.388 0.842; C -2.558 -0.446 1.503; C -3.841 0.140 2.031; O -2.261 -1.636 1.700; H -3.608 0.963 2.724; H -4.420 0.569 1.199; H -4.434 -0.624 2.546; O 0.896 0.122 1.830; O -0.136 -2.082 0.260; O 1.810 -0.266 -0.893; O 0.266 2.051 -0.243; H -0.936 -2.149 0.852; H 0.100 2.660 0.513; H 1.544 0.878 1.908; H 2.335 -1.075 -0.621; H -0.438 -2.374 -0.644; H 1.382 -0.715 2.112; H -0.124 2.432 -1.068; H 2.407 0.537 -0.890; O -0.621 2.634 -2.709; H -1.502 3.060 -2.555; H -0.793 1.669 -2.669; O 3.275 1.960 -0.800; H 2.820 2.654 -1.358; H 4.194 1.927 -1.105; O 3.108 -2.433 -0.116; H 2.749 -3.260 -0.547; H 4.065 -2.443 -0.273; O -2.683 3.040 0.644; H -1.959 3.586 0.985; H -2.345 2.117 0.704; O 2.197 -2.074 2.444; H 2.934 -1.935 3.058; H 2.614 -2.277 1.570; O 1.961 3.828 -2.248; H 1.116 3.420 -2.528; H 1.692 4.482 -1.558; O 0.571 -4.164 -3.446; H -0.022 -3.443 -3.134; H 1.081 -3.774 -4.172; O 2.131 -4.655 -1.246; H 1.552 -5.129 -0.629; H 1.571 -4.485 -2.046; O 0.452 3.814 1.773; H 1.275 3.325 2.012; H -0.032 3.968 2.598; O 2.619 2.161 1.853; H 3.387 2.142 2.443; H 2.971 2.148 0.927; O -3.046 3.665 -2.001; H -3.145 4.627 -2.068; H -2.950 3.481 -1.032; O 1.206 5.581 -0.238; H 0.879 5.036 0.514; H 0.451 6.130 -0.498"}, {"species": "[Ru(C₂H₃O₂)₂(OH)(H₂O)₃]", "spin": "doublet", "spins_tried": ["doublet"], "ωB97M-V_⟨S²⟩": 0.753, "coordination_number": 6, "shape": "octahedral", "opposite_each_other": ["H₂O and OH", "H₂O and carboxyl O of C₂H₃O₂", "H₂O and carboxyl O of C₂H₃O₂"], "bonds_to_the_centre": [{"donor": "carboxyl O of C₂H₃O₂", "B3LYP-D4_lengths_Å": [2.028, 2.066], "ωB97M-V_bond_orders": [0.45, 0.38]}, {"donor": "OH", "B3LYP-D4_lengths_Å": [1.934], "ωB97M-V_bond_orders": [0.73]}, {"donor": "H₂O", "B3LYP-D4_lengths_Å": [2.103, 2.124, 2.127], "ωB97M-V_bond_orders": [0.3, 0.29, 0.3]}], "ωB97M-V_charges_e": {"Ru": 1.32, "C₂H₃O₂, on average": -0.59, "H₂O, on average": 0.12, "OH": -0.5}, "ωB97M-V_spin_on_the_centre": 0.87, "most_positive_proton": {"on": "O", "ωB97M-V_charge_e": 0.444, "B3LYP-D4_bond_length_Å": 0.973}, "ωB97M-V_levels_eV": {"highest filled": -8.967, "lowest empty": -0.318}, "ωB97M-V_dipole_D": 5.48, "ωB97M-V_SMD_solvation_energy_kJ_per_mol": -125.8, "B3LYP-D4_zero_point_energy_kJ_per_mol": 503.7, "symmetry_number": 1, "searched": {"relaxations by the learned potential": 220, "constitutions ranked by DFT": 13, "forms that DFT began to relax": 9}, "other_forms": [{"form": "[Ru(C₂H₃O₂)₂(OH)(H₂O)₂]", "spin": "doublet", "shape": "octahedral", "donors": {"carboxyl O of C₂H₃O₂": 3, "H₂O": 2, "OH": 1}, "free_energy_above_it_with_no_outer_waters_kJ_per_mol": {"ωB97M-V": 17.5, "PBE0-D3(BJ)": 19.8, "r²SCAN-D4": 19.7, "LC-ωPBE-D3(BJ)": 17.5}}, {"form": "[Ru(C₂H₃O₂)₂(OH)(H₂O)]", "spin": "doublet", "shape": "octahedral", "donors": {"carboxyl O of C₂H₃O₂": 4, "H₂O": 1, "OH": 1}, "free_energy_above_it_with_no_outer_waters_kJ_per_mol": {"ωB97M-V": 16.4, "PBE0-D3(BJ)": 19.7, "r²SCAN-D4": 17.4, "LC-ωPBE-D3(BJ)": 16.5}}], "B3LYP-D4_harmonic_wavenumbers_cm⁻¹": "20i 8i 31 38 62 72 127 144 154 170 177 188 194 206 216 240 276 287 297 309 313 365 392 403 464 479 542 547 555 588 618 621 692 694 710 752 760 922 940 946 1022 1026 1040 1045 1045 1048 1335 1347 1393 1404 1412 1420 1423 1456 1524 1567 1593 1593 1616 2909 2996 3044 3048 3129 3129 3166 3168 3719 3739 3765 3781 3793", "B3LYP-D4_atoms_Å": "Ru 0.000 0.000 0.000; O -0.115 -1.554 1.356; C -1.038 -1.751 2.224; C -0.852 -2.941 3.134; O -2.042 -1.009 2.371; H -1.824 -3.385 3.388; H -0.388 -2.586 4.070; H -0.191 -3.693 2.683; O -1.204 -1.088 -1.216; C -1.629 -0.767 -2.394; C -2.548 -1.778 -3.031; O -1.329 0.292 -2.985; H -2.844 -1.462 -4.039; H -3.443 -1.899 -2.401; H -2.045 -2.756 -3.076; O 0.227 1.585 -1.400; O 1.618 -0.798 -0.697; O 1.070 1.100 1.439; O -1.734 0.956 0.766; H 1.137 1.636 -1.735; H -0.335 1.232 -2.160; H 1.931 -1.495 -0.096; H 1.789 1.657 1.094; H 1.459 0.561 2.150; H -2.438 1.112 0.116; H -2.058 0.262 1.430", "its_clusters_with_outer_waters": [{"hydrogen_bonds_given_to_the_outer_waters": 5, "hydrogen_bonds_taken_from_them": 8, "ωB97M-V_charge_on_them_e": 0.01, "B3LYP-D4_bonds_to_the_centre_Å": {"carboxyl O of C₂H₃O₂": [2.045, 2.086], "OH": [1.967], "H₂O": [2.04, 2.088, 2.125]}, "ωB97M-V_chemical_potential_less_that_with_no_outer_waters_kJ_per_mol": -26.8}], "the_first_cluster's_B3LYP-D4_atoms_Å": "Ru 0.000 0.000 0.000; O -0.382 -1.607 1.274; C -1.313 -1.712 2.151; C -1.308 -2.977 2.972; O -2.173 -0.822 2.369; H -2.285 -3.138 3.444; H -0.548 -2.864 3.762; H -1.027 -3.844 2.359; O -1.518 -0.709 -1.172; C -1.894 -0.303 -2.330; C -3.088 -1.003 -2.923; O -1.304 0.596 -2.983; H -3.616 -0.341 -3.621; H -3.766 -1.365 -2.139; H -2.720 -1.876 -3.488; O 0.432 1.598 -1.333; O 1.377 -1.043 -0.942; O 1.405 0.639 1.335; O -1.408 1.201 0.968; H 1.384 1.525 -1.604; H -0.132 1.351 -2.121; H 1.589 -1.880 -0.485; H 1.852 1.520 1.215; H 1.323 0.396 2.310; H -2.009 1.805 0.424; H -1.933 0.553 1.522; O 1.600 -3.401 0.754; H 0.854 -2.849 1.089; H 2.302 -3.296 1.413; O -1.452 4.898 1.137; H -1.699 5.765 1.493; H -1.163 4.349 1.906; O -1.308 0.796 4.574; H -1.752 0.244 3.899; H -1.145 1.647 4.114; O 3.078 1.063 -1.505; H 3.221 1.569 -0.684; H 2.706 0.194 -1.220; O 0.698 4.249 -0.523; H 0.415 3.371 -0.859; H -0.044 4.560 0.040; O 2.672 2.900 0.771; H 3.130 3.395 1.466; H 2.000 3.519 0.382; O -2.884 2.957 -0.265; H -2.485 3.752 0.154; H -2.725 3.055 -1.235; O -2.494 3.109 -2.994; H -1.804 3.748 -3.229; H -2.079 2.230 -3.128; O -0.564 2.975 2.885; H -0.731 2.319 2.166; H 0.402 3.025 2.955; O 1.242 -0.062 3.843; H 0.357 0.203 4.186; H 1.890 0.478 4.351; O 1.154 -1.053 -3.647; H 1.256 -1.089 -2.661; H 0.392 -0.464 -3.768; O 3.110 1.466 5.228; H 3.927 1.563 4.713; H 2.802 2.376 5.365"}], "run_times": ["a search by a learned potential (OrbMol-v2, with a cheap continuum), with single points by B3LYP-D4 in C-PCM water in PySCF, 2 runs (30 atoms): 393 to 534 s each on 16 vCPUs (AMD EPYC).", "relaxation of the likeliest forms by B3LYP-D4 in C-PCM water, in PySCF, 4 runs (26 to 27 atoms): 667 to 1,676 s each on 16 vCPUs (AMD EPYC, Intel Xeon).", "a search by a learned potential (OrbMol-v2, with a cheap continuum), with single points and forces by B3LYP-D4 in C-PCM water in PySCF, 3 runs (26 to 30 atoms): 802 to 961 s each on 16 vCPUs (AMD EPYC).", "a search by a learned potential (OrbMol-v2, with a cheap continuum), with single points by B3LYP-D4 in C-PCM water in PySCF (3 atoms): 18 s on 8 vCPUs (AMD EPYC).", "relaxation of the likeliest forms by B3LYP-D4 in C-PCM water, in PySCF (3 atoms): 17 s on 4 vCPUs (AMD EPYC).", "vibrations by B3LYP-D4 in C-PCM water, in PySCF (3 atoms): 5 s on 4 vCPUs (AMD EPYC).", "def2-TZVPD single points in PySCF, in four functionals in SMD water, and in ωB97M-V also in C-PCM and a vacuum, 5 runs (3 to 24 atoms): 11 to 1,735 s each on 4 vCPUs (AMD EPYC, Intel Xeon).", "def2-TZVPD single points in PySCF, in four functionals in SMD water, and in ωB97M-V also in C-PCM and a vacuum, 8 runs (26 to 27 atoms): 777 to 1,284 s each on 8 vCPUs (AMD EPYC, Intel Xeon).", "vibrations by B3LYP-D4 in C-PCM water, in PySCF, 6 runs (20 to 27 atoms): 673 to 1,275 s each on 16 vCPUs (AMD EPYC, Intel Xeon).", "a search of outer waters by a learned potential (OrbMol-v2, with a cheap continuum), 3 runs (62 to 63 atoms): 1,464 to 1,684 s each on 32 vCPUs (AMD EPYC).", "relaxation with outer waters by B3LYP-D4 in C-PCM water, in PySCF, 3 runs (62 to 63 atoms): 1,528 to 2,094 s each on 32 vCPUs (AMD EPYC).", "def2-TZVPD single points in PySCF, in three functionals in SMD water, 3 runs (62 to 63 atoms): 1,323 to 1,412 s each on 32 vCPUs (AMD EPYC).", "vibrations with outer waters by B3LYP-D4 in C-PCM water, in PySCF, 10 runs (62 to 63 atoms): 2,847 to 5,779 s each on 32 vCPUs (AMD EPYC, Intel Xeon)."]}